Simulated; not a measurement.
{"formula": "C4H6CaN6O8P2", "space_group": "P2_1/c", "property": "lattice thermal conductivity", "of": {"temperature_K": 300}, "method": {"name": "the phonons' Boltzmann equation with three-phonon, four-phonon and isotope scattering, and wave-like tunnelling between branches, on forces from r²SCAN+rVV10", "program": "The DFT code, phono3py 4.13 and FourPhonon 1.3, with our own scripts for the force constants", "known_error": "In our tests near 300 K, some in PBEsol, crystals that were too anharmonic for this method or had imaginary modes came out at 0.3 to 4 times the measured value."}, "notes": ["The crystal is taken as perfectly ordered, and any mixing of its elements on one kind of site, as in a solid solution, would usually lower the conductivity, and greatly if their masses differ widely.", "An element's sites are numbered in the order in which the structure lists them.", "Wavevectors q are in the reciprocal axes of the conventional cell.", "The remaining notes are on the crystal's structure and ground state.", "The gap in r²SCAN+rVV10 is typically 20 to 30% too narrow, by our tests."], "caution": "Some of these results are doubtful; see the notes after them.", "structure": {"cell": {"a": 9.984, "b": 5.206, "c": 13.779, "beta": 122.67}, "sites": [["Ca", "2a", 0, 0, 0], ["C", "4e", 0.2406, 0.1253, 0.9175], ["C", "4e", 0.4093, 0.2072, 0.3502], ["P", "4e", 0.165, -0.0168, 0.706], ["O", "4e", 0.0338, 0.1635, 0.626], ["O", "4e", 0.1665, 0.7782, 0.1639], ["O", "4e", 0.2196, 0.1298, -0.002], ["O", "4e", 0.476, 0.5681, 0.1237], ["N", "4e", 0.1678, 0.5435, 0.3292], ["N", "4e", 0.3441, 0.1249, 0.761], ["N", "4e", 0.3439, 0.2016, 0.4168], ["H", "4e", 0.0948, 0.6733, 0.3353], ["H", "4e", 0.4002, 0.1027, 0.7176], ["H", "4e", 0.3951, 0.0831, 0.4882]], "relaxed_in": "r²SCAN+rVV10", "starting_structure": "a calculated one from the Materials Cloud three-dimensional crystals database, as copied in the data set Massive Atomic Diversity"}, "values": {"conductivity_W_per_m_K": null}, "ground_state": {"method": "r²SCAN+rVV10", "program": "dft", "energy_above_hull_meV_per_atom": 66, "magnetic_order": "none"}, "notes_on_the_results": {"notes": ["The conductivity isn't settled, since the calculation gives its phonons a mean width of 14.2% of their frequencies, which is too wide for the method, whose limit is 8%. That width may be the method's error, since the crystal has stiff bonds, with phonons up to 3405 cm⁻¹, and where such bonds swing, as in a molecular ion, this method can overstate four-phonon scattering. Without four-phonon scattering, whose calculated rates are unsure once they are so high, the mean width would be 3.3%. The fitted force constants give no imaginary phonon.", "Much of the heat would pass by tunnelling between modes, which this method overestimates in a crystal of weakly bound layers, chains or molecules. The solution itself came to 0.79 W/(m K), as a mean over directions. That and the figures below may be far off, and count as no values. In our tests, crystals that were too anharmonic mostly came out at 0.4 to 0.9 times their measured conductivities, but CuI at 4 times. The force constants were fitted to the forces in 70 randomly displaced supercells, with Born charges found by perturbation theory with r²SCAN.", "By direction, the solution came to 0.75 W/(m K) along a, 0.72 along b and 1.01 along c, and its principal values are 0.64, 0.72 and 1.01. The lowest lies 1° from the normal to b and c. The lowest isn't settled, since much of it is tunnelling between modes, which this method overestimates across weakly bound layers or chains.", "The heat capacity is 1.76 MJ/(m³ K). In displacements as large as classical thermal motion's, the cubic forces are 13% of the harmonic ones. The strongest bonds set that figure, which says little of a loosely held atom. Over all the modes, most of which carry little heat, the phonons' widths are on average 14.2% of their frequencies, and would be 3.3% without four-phonon scattering. Four-phonon collisions make 44% of the scattering of those that carry the heat.", "Half of the heat is carried by phonons below 50 cm⁻¹, and nine tenths below 247, in a spectrum that reaches 3405 and whose widest gap runs from 1768 to 3133. Half is carried by free paths of over 1.8 nm, in modes that hold 1.6% of the heat capacity. Half is carried by phonons that are faster than 1.6 km/s, and half by those that live longer than 1.1 ps. These medians follow whichever modes still carry the heat, so more scattering can raise them.", "By frequency, in steps of 50 cm⁻¹ from zero, the shares of the heat are 50, 24, 9, 5, 1, 4, 0, 1 and 1%, with 4% above 450. By branch, counted from the lowest at each wavevector, the first 6 carry 23, 8, 18, 2, 3 and 2%, and the other 156 together 45%.", "These are the 8 modes with the largest shares of the heat on this mesh of 63 wavevectors, each with its number of equivalent wavevectors, its frequency, speed and lifetime, and their joint share: branch 3 at q = (0, 1/7, 0), ×2, 32 cm⁻¹, 2.8 km/s, 6.5 ps, 8.5%; branch 1 at q = (0, 0, 1/3), ×2, 23 cm⁻¹, 2.5 km/s, 6.7 ps, 8.0%; branch 3 at q = (0, 0, 1/3), ×2, 39 cm⁻¹, 3.1 km/s, 3.0 ps, 5.5%; branch 1 at q = (0, 1/7, 0), ×2, 22 cm⁻¹, 2.2 km/s, 5.0 ps, 4.1%; branch 1 at q = (0, 1/7, 1/3), ×4, 22 cm⁻¹, 2.0 km/s, 2.3 ps, 3.2%; branch 2 at q = (0, 1/7, 1/3), ×4, 33 cm⁻¹, 1.5 km/s, 2.6 ps, 1.9%; branch 1 at q = (1/3, 0, −1/3), ×2, 23 cm⁻¹, 1.4 km/s, 3.5 ps, 1.7%; branch 2 at q = (1/3, 0, −1/3), ×2, 26 cm⁻¹, 1.6 km/s, 2.7 ps, 1.7%. The modes nearest Γ also stand for the longer waves that the mesh misses, so their shares, and those of the lowest frequencies, depend on the mesh. The four-phonon rates are sampled at random, so the lifetime and share of a mode that is scattered mostly that way can be far off.", "It would be 39% higher without four-phonon scattering, the same with one isotope of each element, and the same by relaxation times, which treat every collision as resisting the flow. Tunnelling between modes gives 74% of it, or 0.58 W/(m K), which is left out of the shares of the heat above. Our own correction for the longest sound waves, which phono3py's mesh samples poorly, gives 4% of the conductivity. In grains of 100 nm, whose walls scatter every phonon, it is 0.78 W/(m K), or 99% as much. That includes 0.58 W/(m K) of tunnelling, which was calculated again with the walls' scattering added to the modes' widths. Of the heat in those grains, tunnelling aside, half is carried below 58 cm⁻¹ and nine tenths below 258, and the lowest three branches carry 46%. Tunnelling isn't calculated again for the mean values without four-phonon scattering and with one isotope of each element, but is held at 0.58 W/(m K).", "By the fitted force constants, the lowest optical mode at Γ is 48 cm⁻¹, with 48% of its kinetic energy on O (39% on O4), 26% on N (21% on N3) and 16% on C (14% on C2); and the lowest mode of the waves that double the cell, at q = (0, 0, 1/2), is 25 cm⁻¹, with 32% of its kinetic energy on O, 27% on N (10% on N1), 17% on P, 12% on C and 10% on Ca. Under 40 cm⁻¹ the fit can be off by tens of cm⁻¹, and can hide a weak instability. A mode can be low because its atoms are heavy, so these shares needn't show which atom is held most loosely.", "At 300 K its phonons are strongly damped. Heat then also shifts their frequencies, which is left out, and can change the value by a third or more. The widths and the four-phonon share may be too high, and the conductivity too low, since the crystal has stiff bonds, with phonons up to 3405 cm⁻¹, and where such bonds swing, as in a molecular ion, this method can overstate four-phonon scattering. Hydrogen's zero-point motion is large, and its effect on the force constants is left out. In our test, r²SCAN gave LiH 1.5 times its measured conductivity, and NaH 3 times a pressed pellet's.", "In its harmonic spectrum, by frozen waves, a mode at Γ or on the zone's boundary is too soft, beside the calculation's noise, to be sure of its frequency or that it's real."]}, "run_times": {"this_property": ["Drawing of randomly displaced supercells: 8 s on 4 vCPUs (Intel Xeon).", "r²SCAN+rVV10 single point, 74 runs: from 9 s (162 atoms, 2 k-points) to 1.7 min (270 atoms, 3 k-points) on 16 vCPUs, summing to 40 min.", "r²SCAN DFPT permittivity and Born charges with their ground state (54 atoms, 18 k-points, further k-points of its own for the field's response): 44 s on 16 vCPUs (Intel Xeon).", "phono3py and FourPhonon, phonon Boltzmann transport with three-phonon scattering and randomly sampled four-phonon processes, after a fit of force constants to given forces (54 atoms, 63 three-phonon q-points): 25 min on 16 vCPUs (AMD EPYC).", "Together these used 18 vCPU-hours."]}}